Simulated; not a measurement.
{"formula": "CsK2LiBr4", "space_group": "Cmcm", "property": "refractive index and optical absorption", "method": {"name": "r²SCAN+rVV10 by independent particles, moved to HSE06's gap, without excitons, local fields, phonons or spin–orbit coupling", "program": "dft", "known_error": "In our tests on 54 crystals with direct gaps over 1.2 eV, it missed the refractive index measured below the gap by 3% on average, while Abbe numbers were about a quarter too high, and absorption near the edge was often only half the measured."}, "notes": ["The onsets rest on HSE06's gap, which is too narrow in such halides, and leave out excitons, which lower a real edge and so take back part of that error. In our tests on five, that gap lay from 1.5 eV under the measured edge of absorption to 0.3 above it.", "The remaining notes are on the crystal's structure and ground state.", "The gap of a halide in r²SCAN+rVV10 is typically 25 to 35% too narrow, by our tests."], "caution": "Some of these results are doubtful; see the notes after them.", "values": {"refractive_index_at_long_wavelengths": 1.63, "electronic_permittivity": 2.66, "refractive_index_at_589_nm": 1.66, "refractive_index_at_589_nm_by_polarisation": {"along a": 1.66, "along b": 1.66, "along c": 1.65}, "birefringence_at_long_wavelengths": 0.006, "birefringence_at_589_nm": 0.006, "abbe_number": 39, "onset_of_direct_absorption_at_1_per_μm_eV": 5.66, "onset_above_band_gap_eV": 0.07, "onset_of_direct_absorption_at_10_per_μm_eV": 6.45, "direct_absorption_at_589_nm_per_μm": 0, "efficiency_of_an_ideal_solar_cell_0.5_μm_thick_by_direct_absorption_percent": 0.0}, "structure": {"cell": {"a": 4.541, "b": 15.646, "c": 15.768}, "sites": [["Cs", "4c", 0, 0.1025, 0.25], ["K", "8f", 0, 0.3664, 0.0495], ["Li", "4c", 0, 0.8327, 0.25], ["Br", "4a", 0, 0, 0], ["Br", "4c", 0, 0.4178, 0.25], ["Br", "8f", 0, 0.2638, 0.6252]], "relaxed_in": "r²SCAN+rVV10", "starting_structure": "a calculated one from the Alexandria database"}, "ground_state": {"method": "r²SCAN+rVV10", "program": "dft", "energy_above_hull_meV_per_atom": 15, "magnetic_order": "none"}, "notes_on_the_results": {"notes": ["Every transition is moved up by 0.62 eV, which makes the least direct gap 5.59 eV, as in HSE06. That is also its band gap.", "The transition across r²SCAN+rVV10's least direct gap, at Γ, is allowed: its Kane energy 2|p|²/m is 1.40 eV, as a mean over polarisations (4.2 along a, 0.00 along b and 0.00 along c). That is summed over the 2 transitions within about 0.03 eV of the lowest. Another strong transition lies only 0.08 eV higher, and isn't counted.", "Some polarisation reaches 1 per μm at 5.61 eV, and at 5.71 eV all of them do, a spread of 0.09 eV. By axis, it is first reached at 5.61 eV along a, 5.71 eV along b and 5.66 eV along c.", "Up to 13 eV, the mean ε₂, smoothed by 0.1 eV, has peaks of 4.2 at 7.9 eV and 3.5 at 10.6 eV.", "Spin–orbit coupling, which is left out, narrows the least direct gap by 0.15 eV, and may move the onsets by as much."]}, "run_times": {"this_property": ["HSE06 single point with band energies (16 atoms, 12 k-points, bands at 4 k-points): 15 s on 16 vCPUs (AMD EPYC).", "r²SCAN+rVV10 single point with independent-particle optics (16 atoms, 40 k-points, 20-point k-mesh for the optics, 154 bands, k·p interpolation between the k-points): 85 s on 4 vCPUs (Intel Xeon).", "r²SCAN+rVV10 single point with independent-particle optics (16 atoms, 40 k-points, 1 k-point for the optics, 51 empty bands): 44 s on 4 vCPUs (AMD EPYC).", "Together these used 13 vCPU-minutes."]}}